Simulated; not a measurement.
{"formula": "Ga3Al5", "space_group": "Cmmm", "property": "orbital make-up of the electronic states", "method": {"name": "r²SCAN, with Löwdin's projections of the states", "program": "our DFT code", "known_error": "In our tests on 61 crystals, our DFT code and VASP agreed within 0.05 eV on a centre and 1 point on a share nine times in ten, but another choice of orbitals often changes a share by 10 to 60% of itself, and typically moves a centre by 0.1 eV, or by 0.3 for an early metal's d and 0.7 for a metal's p."}, "notes": ["Our DFT code projects the states on free atoms' orbitals, made orthogonal by Löwdin's method, and our own script averages over energy, so counts and shares are approximate.", "A shell's centre is the mean energy of the middle 80% of its filled states, over all its element's atoms, and its marks are the means around their 10% and 90% points. Its count includes its share of the bonds, so a formally empty shell has one too.", "Energies are from the Fermi level, and states are counted down to −17 eV. A shell may have gaps between its marks, so its centre is a mean and needn't be a level. Weight in a distant band can pull a mark far out, and the centre too.", "Densities of states are of both spins, and are converged to about 5%, except beside narrow peaks and in dips. Those at the Fermi level are averaged over about 0.1 eV, so beside a steep edge they take in its tail.", "The rest of the states lies in shells that aren't named, such as most elements' outer s, or in no orbital, as between the atoms."], "values": {"filled_shells": {"Ga 4s": {"electrons_per_atom": 1.2, "centre_eV": -5.75, "lower_mark_eV": -10.6, "upper_mark_eV": -1.0}, "Ga 4p": {"electrons_per_atom": 2.1, "centre_eV": -4.48, "lower_mark_eV": -9.2, "upper_mark_eV": -0.9}, "Al 3p": {"electrons_per_atom": 1.9, "centre_eV": -4.79, "lower_mark_eV": -9.7, "upper_mark_eV": -0.9}}, "states_at_the_fermi_level_per_eV_per_atom": 0.37, "mean_states_per_eV_per_atom_in_ranges_from_the_fermi_level": {"−1.5 to 0 eV": 0.34, "−0.3 to 0 eV": 0.38, "0 to 0.3 eV": 0.38, "0 to 1.5 eV": 0.38}, "shares_at_the_fermi_level_percent": {"Al 3p": 38, "Ga 4p": 23, "Ga 4s": 12, "the rest": 27}, "states_at_the_fermi_level_per_eV_per_atom_of_its_element": {"Ga 4s": 0.12, "Ga 4p": 0.22, "Al 3p": 0.22}}, "structure": {"cell": {"a": 7.906, "b": 8.089, "c": 4.09}, "sites": [["Ga", "2a", 0, 0, 0], ["Ga", "4j", 0, 0.2564, 0.5], ["Al", "2b", 0.5, 0, 0], ["Al", "4e", 0.25, 0.25, 0], ["Al", "4h", 0.2476, 0, 0.5]], "relaxed_in": "r²SCAN", "starting_structure": "a calculated one from the Alexandria database"}, "ground_state": {"method": "r²SCAN", "program": "our DFT code", "energy_above_hull_meV_per_atom": 75, "magnetic_order": "none"}, "notes_on_the_results": {"notes": ["Within 1.5 eV of the Fermi level the density of states, per eV and atom and averaged over about 0.1 eV, is highest (0.39) at +0.85 eV. Within 1.5 eV of the Fermi level it is lowest (0.30) at −1.40 eV."]}, "run_times": {"this_property": ["Our DFT code, r²SCAN single point with density of states (8 atoms, 441 k-points, 2,304-point k-mesh for the density of states): 16 s on 16 vCPUs (Intel Xeon)."]}}